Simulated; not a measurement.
{"formula": "BaCuO2", "space_group": "Cmcm", "property": "phonon spectrum", "method": {"name": "harmonic phonons by finite displacements in r²SCAN", "program": "The DFT code for the forces and phonopy 4.13 for the interpolation, with our own scripts for the force constants and sums", "known_error": "In our tests of r²SCAN on magnetic insulators, mostly with a U, the highest optical frequency at Γ, without any longitudinal shift, was typically 1% from the measured one and at worst 35% (17 crystals), and the entropy, which lacks the spins' part, up to 22% too low (4)."}, "notes": ["The force constants are from frozen waves at 8 distinct wavevectors, on a superlattice that is at least 9 Å across.", "Its magnetic state has less symmetry than its space group, as has any distortion that comes with it, which can split modes, and where it makes two kinds of one named point, the softer is listed.", "The LO–TO splitting is from Born charges and ε∞ found by perturbation theory with PBEsol+U, on the crystal as relaxed in PBEsol+U, so the longitudinal modes and the highest frequency are less sure than the rest.", "The optical frequencies at Γ are without the shift of the longitudinal modes.", "On a superlattice under 10 Å across the displacements may be off by 5% or more, since it has few of the long waves on which they rest.", "The sums over the modes are given whether or not the crystal survives to each temperature, and leave out anharmonicity, thermal expansion and the spins' part.", "An instability between the calculated wavevectors could be missed, as could a weak one to a uniform strain.", "The Debye temperature is that of a Debye spectrum with the same mean frequency, and can lie far from the usual one, which rests on the sound waves.", "The dispersion's lines are in the reciprocal axes of the conventional cell, and run from Γ up to the wave that doubles the primitive cell. A point with * is interpolated, which is least sure for the lowest branches, and can make a real mode imaginary. At ζ = 0 the longitudinal modes have their shift for that direction. On a superlattice under 10 Å across, a low mode with * can be off by half or more, as one was in our test of HfVGe. The moments make some equivalent directions unlike. Each line is only one of those, and its indices don't say which.", "Wavevectors q are in the reciprocal axes of the conventional cell.", "The remaining notes are on the crystal's structure and ground state.", "r²SCAN can choose the wrong magnetic order, or give one to a crystal that really has none."], "caution": "The crystal's structure or ground state is in some doubt; see the notes after the results.", "structure": {"cell": {"a": 5.884, "b": 9.267, "c": 4.752}, "sites": [["Ba", "4c", 0, 0.3487, 0.25], ["Cu", "4a", 0, 0, 0], ["O", "8g", 0.2247, 0.0891, 0.25]], "relaxed_in": "r²SCAN", "starting_structure": "a calculated one from the Alexandria database"}, "values": {"has_imaginary_modes": false, "highest_frequency_cm-1": 548, "optical_frequencies_at_gamma_cm-1": [47, 84, 100, 130, 131, 144, 155, 191, 215, 226, 273, 295, 298, 319, 366, 371, 381, 421, 438, 517, 536], "highest_longitudinal_frequency_at_gamma_cm-1": 537, "frequencies_at_zone_boundary_cm-1": {"q = (1, 0, 0)": [42, 59, 68, 69, 77, 107, 136, 143, 155, 159, 193, 214, 246, 288, 313, 325, 369, 390, 393, 410, 421, 443, 535, 548], "q = (1/2, 1/2, 0)": [46, 49, 73, 79, 80, 97, 135, 142, 155, 157, 193, 214, 245, 290, 307, 338, 369, 370, 380, 382, 423, 490, 517, 526], "q = (1, 0, 1/2)": [57, 57, 78, 78, 117, 117, 140, 140, 145, 145, 212, 212, 247, 247, 321, 321, 384, 384, 401, 401, 454, 454, 510, 510], "q = (0, 0, 1/2)": [58, 58, 77, 77, 89, 89, 145, 145, 146, 146, 213, 213, 223, 223, 307, 307, 340, 340, 406, 406, 458, 458, 509, 509], "q = (1/2, 1/2, 1/2)": [58, 58, 73, 73, 118, 118, 137, 137, 154, 154, 209, 209, 237, 237, 330, 330, 386, 386, 423, 423, 433, 433, 490, 490]}, "dispersion_cm-1": {"(ζ, 0, 0)": {"ζ = 0": [0, 0, 0, 47, 84, 100, 131, 144, 155, 175, 191, 215, 226, 277, 295, 298, 319, 366, 371, 381, 421, 510, 517, 536], "ζ = 1/4*": [20, 37, 51, 71, 80, 95, 128, 142, 156, 171, 192, 222, 232, 284, 295, 322, 323, 368, 376, 381, 422, 506, 516, 530], "ζ = 1/2*": [34, 58, 65, 73, 90, 109, 130, 139, 157, 159, 193, 215, 254, 298, 299, 341, 350, 370, 382, 388, 423, 494, 504, 534], "ζ = 3/4*": [41, 59, 69, 74, 90, 102, 137, 140, 154, 158, 193, 213, 253, 297, 310, 338, 370, 372, 387, 401, 422, 468, 517, 544], "ζ = 1": [42, 59, 68, 69, 77, 107, 136, 143, 155, 159, 193, 214, 246, 288, 313, 325, 369, 390, 393, 410, 421, 443, 535, 548]}, "(0, ζ, 0)": {"ζ = 0": [0, 0, 0, 47, 84, 100, 130, 131, 155, 180, 191, 215, 226, 273, 298, 319, 331, 366, 381, 414, 421, 438, 536, 537], "ζ = 1/4*": [20, 24, 46, 46, 82, 96, 128, 132, 156, 179, 191, 218, 224, 279, 297, 327, 333, 367, 383, 414, 421, 439, 535, 540], "ζ = 1/2*": [38, 45, 46, 77, 87, 88, 120, 136, 157, 175, 192, 220, 228, 288, 299, 327, 355, 368, 386, 415, 421, 441, 534, 543], "ζ = 3/4*": [43, 52, 62, 72, 80, 110, 123, 136, 158, 166, 193, 216, 240, 289, 309, 326, 369, 380, 388, 413, 421, 443, 535, 546], "ζ = 1": [42, 59, 68, 69, 77, 107, 136, 143, 155, 159, 193, 214, 246, 288, 313, 325, 369, 390, 393, 410, 421, 443, 535, 548]}, "(0, 0, ζ)": {"ζ = 0": [0, 0, 0, 84, 100, 102, 130, 131, 144, 156, 191, 215, 226, 273, 295, 298, 319, 371, 381, 421, 438, 462, 517, 536], "ζ = 1/8*": [13, 22, 36, 84, 98, 114, 129, 131, 144, 155, 181, 220, 221, 279, 289, 301, 320, 368, 382, 426, 436, 462, 516, 533], "ζ = 1/4*": [26, 44, 58, 85, 90, 120, 134, 143, 147, 153, 165, 212, 223, 275, 291, 307, 324, 360, 385, 429, 438, 463, 512, 524], "ζ = 3/8*": [41, 67, 70, 76, 83, 107, 139, 144, 150, 152, 187, 209, 219, 253, 300, 310, 330, 350, 394, 419, 449, 463, 509, 515], "ζ = 1/2": [58, 58, 77, 77, 89, 89, 145, 145, 146, 146, 213, 213, 223, 223, 307, 307, 340, 340, 406, 406, 458, 458, 509, 509]}}, "density_of_states": {"bin_width_cm-1": 40, "percent_of_modes": [1, 13, 11, 15, 5, 7, 4, 6, 7, 9, 8, 4, 7, 3]}, "mean_frequency_cm-1": 252, "mean_frequency_by_element_cm-1": {"Ba": 94, "Cu": 220, "O": 347}, "debye_temperature_of_the_mean_frequency_K": 484, "widest_gap_cm-1": 0, "zero_point_energy_meV_per_atom": 46.9, "vibrational_free_energy_meV_per_atom": {"50 K": 46, "100 K": 43, "200 K": 28, "298 K": 4, "600 K": -110, "1000 K": -318}, "vibrational_entropy_J_per_K_mol_atoms": {"50 K": 3.2, "100 K": 9.1, "200 K": 19.5, "298 K": 27.5, "600 K": 43.6, "1000 K": 56.0}, "isochoric_heat_capacity_J_per_K_mol_atoms": {"50 K": 5.7, "100 K": 11.5, "200 K": 18.5, "298 K": 21.5, "600 K": 24.0, "1000 K": 24.6}, "isochoric_specific_heat_at_298_K_J_per_g_K": 0.369, "mean_on_site_force_constant_N_per_m": {"Ba": 86, "Cu": 242, "O": 127}, "rms_displacement_along_one_axis_at_298_K_Å": {"Ba": 0.102, "Cu": 0.085, "O": 0.099}, "rms_displacement_along_one_axis_at_0_K_Å": {"Ba": 0.04, "Cu": 0.041, "O": 0.061}, "rms_displacement_by_axis_at_298_K_Å": {"Ba": {"a": 0.094, "b": 0.081, "c": 0.126}, "Cu": {"a": 0.083, "b": 0.09, "c": 0.084}, "O": {"a": 0.09, "b": 0.099, "c": 0.109}}}, "ground_state": {"method": "r²SCAN", "program": "dft", "energy_above_hull_meV_per_atom": 21, "magnetic_order": "antiferromagnetic"}, "notes_on_the_results": {"notes": ["The zone's boundary is listed only where a wave doubles the cell. The softest mode there has 51% of its kinetic energy on Ba, 33% on Cu and 17% on O, and moves the atoms mostly along c.", "The spectrum has no gap wider than 6 cm⁻¹.", "The forces are those of its calculated antiferromagnetic order at 0 K.", "The remaining notes are on the crystal's structure and ground state.", "The crystal lies 21 meV per atom above another structure of this formula, one from the Materials Project in space group Cmcm too but with its atoms arranged differently.", "Without a U, the gap in r²SCAN of a compound with moments on an open d shell can be several times too narrow."]}, "run_times": {"this_property": ["r²SCAN single point, 70 runs (spin-polarised): from 36 s (16 atoms, 96 k-points) to 4.5 min (32 atoms, 48 k-points) on 16 vCPUs, summing to 2.9 h.", "PBEsol+U single point, 4 runs (16 atoms, spin-polarised): from 10 s (24 k-points, light settings) to 43 s (40 k-points) on 4 vCPUs, summing to 91 s.", "PBEsol+U single point (16 atoms, 150 k-points, spin-polarised): 36 s on 16 vCPUs (AMD EPYC).", "PBEsol+U search for the lowest filling of the orbitals, 2 runs (16 atoms, 12 k-points, spin-polarised, light settings): 10 s each on 4 vCPUs.", "PBEsol+U relaxation (16 atoms, 40 k-points, spin-polarised, 7 steps): 81 s on 16 vCPUs (AMD EPYC).", "PBEsol+U single point with band energies, 3 runs (16 atoms, 150 k-points, spin-polarised): from 36 s (bands at 30 k-points) to 49 s (bands at 60 k-points) on 16 vCPUs (AMD EPYC), summing to 2.2 min.", "PBEsol+U DFPT permittivity and Born charges with their ground state (16 atoms, 100 k-points, 400-point k-mesh for the field's response in a reduced basis, spin-polarised): 9.3 min on 16 vCPUs (AMD EPYC).", "phonopy, phonon spectrum and thermal properties from given force constants (8 atoms): 2 s on 4 vCPUs (Intel Xeon).", "phonopy, phonon density of states from given force constants (8 atoms): 2 s on 4 vCPUs (Intel Xeon).", "phonopy, phonon dispersion from given force constants (8 atoms): 1 s on 4 vCPUs (Intel Xeon).", "Together these used 50 vCPU-hours."]}}